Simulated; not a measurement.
{"formula": "AuHf4N2S", "space_group": "P-6m2", "property": "optical response and colour of a metal", "method": {"name": "r²SCAN", "program": "dft", "known_error": "In our tests on 21 metals, its reflectance near 633 nm missed the measured one by 4 percentage points in the median, but by 19 to 28 in copper, TiN and AuAl₂, and in an earlier test by 38 in VN."}, "notes": ["The spectrum is that of independent particles, without local fields or spin–orbit coupling. The free electrons' damping isn't calculated, but taken as 0.1 eV. The transitions between bands are smeared by 0.1 eV, and their lifetimes, which would smooth peaks and dips, are left out.", "A reflectance is a flat surface's at normal incidence, and the colour is that of its mirror reflection in daylight. They and ε are means over polarisations. The film is free-standing and has that mean ε, and the sunlight is AM1.5G. The sphere is far smaller than the wavelength, and a value for a range is a mean over photon energy.", "The lowest plasmon is taken as the first energy at which ε₁ rises through zero with an ε₂ under 2, or under 5 if that zero is sharp. The strongest peak of energy loss can lie far higher. Over 8 eV ε₁ often grazes zero, so the plasmon can be many eV wide, and another zero could have counted. Its energy hasn't been tested against measurement."], "structure": {"cell": {"a": 3.288, "c": 12.872}, "sites": [["Au", "1a", 0, 0, 0], ["Hf", "2g", 0, 0, 0.3599], ["Hf", "2h", "1/3", "2/3", 0.1699], ["N", "2i", "2/3", "1/3", 0.2625], ["S", "1d", "1/3", "2/3", 0.5]], "relaxed_in": "r²SCAN", "starting_structure": "a calculated one from the Open Quantum Materials Database"}, "values": {"unscreened_plasma_energy_of_free_electrons_eV": 3.43, "least_unscreened_plasma_energy_over_polarisations_eV": 2.4, "polarisation_of_plasmon_and_onset": "across c", "lowest_plasmon_eV": 17.75, "interband_onset_eV": null, "reflectance_percent": {"450 nm": 47, "550 nm": 58, "633 nm": 61, "650 nm": 61}, "permittivity_at_633_nm": {"ε1": -6.6, "ε2": 20}, "interband_ε2": {"0.5 eV": 34, "0.75 eV": 41, "1 eV": 47, "1.25 eV": 46, "1.5 eV": 35, "2 eV": 19, "3 eV": 11, "5 eV": 4.7}, "plasmonic_quality_−ε1/ε2_at_633_nm": 0.33, "colour_CIELAB": {"L*": 80, "a*": 0, "b*": 10, "C*": 10}, "sunlight_absorbed_by_an_opaque_piece_percent": 40, "daylight_through_a_10_nm_film_percent": 27, "width_of_hyperbolic_range_eV": 0.0, "absorption_of_a_small_sphere_in_water_um2_per_um3": {"400 to 700 nm": 19, "700 to 1350 nm": 3.9}, "mean_interband_ε2_from_800_to_2500_nm": 42}, "ground_state": {"method": "r²SCAN", "program": "dft", "energy_above_hull_meV_per_atom": 106, "magnetic_order": "none"}, "notes_on_the_results": {"notes": ["The free electrons' plasma energy is 3.43 eV (3.8 across c and 2.4 along c). The plasmon is given for light polarised across c, where the crystal conducts best. That polarisation's ε₁ first rises through zero at 0.55 eV, but with an ε₂ of 49 that is too damped to count as a plasmon. The lowest zero that is sharp, or has little loss, is the plasmon at 17.75 eV. By axis, the lowest plasmons are: none under 8 eV (a zero at 0.55 eV is too damped) across c and 4.65 eV (a zero at 0.30 eV is too damped) along c.", "Up to 8 eV, the mean ε₂ of the transitions between bands has a local peak of 48 at 1.1 eV. For light polarised across c, the ε₂ of the transitions between bands is already over 1 at 0.3 eV, the lowest energy that is looked at, so no onset is given. A clear window, in which it stays under 1 just above the plasmon, is looked for only where the plasmon lies under 5 eV.", "At 633 nm, by axis, ε is −11 + 20i across c and 1.7 + 19i along c. Depending on the polarisation, it reflects 66% across c and 51% along c, a contrast of 15 points.", "Between 0.5 and 5 eV, a small sphere of it in water absorbs with its most prominent peak at 4.52 eV, where its cross-section for each volume is 70 μm² per μm³ and ε is −1.2 + 4.9i for the polarisation that absorbs most. The sphere's plasmon needs ε₁ near −3.5 and a small ε₂.", "From 2.39 eV to 3.30 eV, ε₁ is negative for one polarisation and positive for another, and that is the widest of several such stretches. But to count as hyperbolic it has to be larger in size than ε₂ in both, and no such range is 0.05 eV wide. Within that stretch it comes nearest at 2.68 eV, where ε is −3.8 + 10i across c and 3.6 + 13i along c."]}, "run_times": {"this_property": ["r²SCAN single point with independent-particle optics (8 atoms, 676 k-points, 128 bands, k·p interpolation between the k-points): 60 s on 4 vCPUs (AMD EPYC)."]}}